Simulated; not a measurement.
{"formula": "Rb3SrNi2F9", "space_group": "P-3m1", "property": "band gap", "method": {"name": "HSE06, without phonons or spin–orbit coupling", "program": "dft", "known_error": "In our tests on 44 magnetic insulators of 3d metals, HSE06 missed the measured gap, mostly an edge of absorption, by 0.7 eV on average, and was usually too wide."}, "notes": ["Excitations within a partly filled d shell can absorb light far below this gap.", "The remaining notes are on the crystal's structure and ground state.", "r²SCAN+U can choose the wrong magnetic order, or give one to a crystal that really has none."], "structure": {"cell": {"a": 6.002, "c": 7.511}, "sites": [["Rb", "1a", 0, 0, 0], ["Rb", "2d", "1/3", "2/3", 0.3125], ["Sr", "1b", 0, 0, 0.5], ["Ni", "2d", "1/3", "2/3", 0.8484], ["F", "3e", 0.5, 0, 0], ["F", "6i", 0.1789, 0.8211, 0.6917]], "relaxed_in": "r²SCAN+U (U = 2.4 eV on Ni)", "starting_structure": "a calculated one from the Alexandria database"}, "values": {"band_gap_eV": 6.5, "gap_type": "indirect, but nearly direct", "valence_top_at": "L", "conduction_bottom_at": "K", "least_direct_gap_eV": 6.52, "least_direct_gap_at": "K", "sizes_of_the_largest_moments_within_atomic_spheres_μB": {"Ni": 1.75}}, "ground_state": {"method": "r²SCAN+U", "program": "dft", "energy_above_hull_meV_per_atom": 32, "band_gap_eV": 5.41, "magnetic_order": "antiferromagnetic"}, "run_times": {"this_property": ["HSE06 single point with band energies (15 atoms, 18 k-points, bands at 3 k-points, spin-polarised): 67 s on 16 vCPUs (Intel Xeon)."]}}